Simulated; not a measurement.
{"formula": "RuSi0.5Zr0.5", "space_group": "Pm-3m", "property": "random alloy", "of": {"alloy": "RuSi1-xZrx", "x": 0.5}, "method": {"name": "r²SCAN on a special quasirandom cell of 60 atoms, at 0 K and without the entropy of mixing", "program": "The DFT code, and icet 4.0 for the arrangement", "known_error": "We have no test on such alloys, and in our tests on eight alloys of two metals, the mixing energy missed the measured or fitted one by 17 meV per atom on average, and by 48 in Cu–Au."}, "notes": ["Neither end member was found to have moments, and the cell was calculated without spin.", "The distances are means over each shared site's 8 nearest atoms."], "values": {"mixing_energy_meV_per_atom": 2.7, "interaction_parameter_eV_per_shared_site": 0.021, "formation_energy_eV_per_atom": -0.682, "density_g_per_cm3": 8.99, "volume_Å3_per_atom": 14.84, "volume_above_vegards_law_percent": 1.0, "mean_nearest_neighbour_distances_Å": {"Ru–Si": 2.64, "Ru–Zr": 2.73}}, "structure": {"cell": {"a": 3.097}, "sites": [["Ru", "1a", 0, 0, 0], [{"Si": 0.5, "Zr": 0.5}, "1b", 0.5, 0.5, 0.5]], "relaxed_in": "r²SCAN", "starting_structure": "one between the relaxed RuSi and ZrRu, both begun in the structure of RuSi, which is a calculated one from the Materials Project"}, "ground_state": {"method": "r²SCAN", "program": "dft", "energy_above_hull_meV_per_atom": 112}, "notes_on_the_results": {"notes": ["Among measured and predicted phases the hull is of Ru2ZrSi (Fm-3m), and lies 109 meV per atom below the end members in this structure, from which the mixing energy is taken.", "The mixing energy takes the end members on the cell's own k-points, and would be 2.3 meV per atom with them on their usual meshes. In our tests on small cells of metals, the k-points left errors of up to 4 meV per atom in the mixing energy.", "The structure is the supercell's average, in RuSi's symmetry, and the atoms lie up to 0.40 Å from its sites. A learned potential took the relaxation's first steps, and DFT finished it.", "The formation energy is relative to hcp Ru, diamond Si and ω-Zr (lower in r²SCAN than its usual form).", "The crystal lies 112 meV per atom above another structure of this formula, one from the Materials Project in space group Fm-3m. That structure has a formation energy of −0.794 eV per atom and 14.7 Å³ per atom, and is listed with 4 atoms in its primitive cell. On its own mesh of k-points, that structure's gap is 0.4 eV in r²SCAN (a full calculation, which looks between those k-points, may find it up to 1 eV narrower, or closed).", "The ZrRuSi on the hull lies 10 meV per atom below a measured form, which is in space group P-62m (COD 1527597)."]}, "run_times": {"this_property": ["r²SCAN single point, 5 runs (2 atoms): from 3 s (500 k-points, spin-polarised) to 25 s (3,600 k-points) on 4 vCPUs (AMD EPYC), summing to 37 s.", "r²SCAN relaxation, 2 runs (2 atoms, 4 steps): 5 s (3,456 k-points) and 5 s (8,788 k-points) on 4 vCPUs (AMD EPYC).", "r²SCAN single point with band energies (2 atoms, 2,048 k-points, bands at 288 k-points): 5 s on 4 vCPUs (AMD EPYC).", "The learned potential PET-MAD, first guess at the structure, which DFT may not use (2 atoms): 9 s on 4 vCPUs (AMD EPYC).", "r²SCAN single point, 6 runs (2 atoms): from 3 s (1,458 k-points, light settings) to 59 s (3,600 k-points) on 4 vCPUs (Intel Xeon), summing to 84 s.", "r²SCAN single point (60 atoms, 120 k-points): 3.6 min on 16 vCPUs (Intel Xeon).", "r²SCAN relaxation, 6 runs (2 atoms): from 6 s (2,916 k-points, spin-polarised, 5 steps) to 12 s (686 k-points, spin-polarised, 6 steps) on 4 vCPUs (Intel Xeon), summing to 52 s.", "r²SCAN relaxation (60 atoms, 48 k-points, 7 steps): 5.2 min on 16 vCPUs (Intel Xeon).", "r²SCAN single point with band energies (2 atoms, 1,372 k-points, bands at 204 k-points): 7 s on 4 vCPUs (Intel Xeon).", "The learned potential PET-MAD, relaxations of the shaken end members, with the choice of their supercell (60 atoms): 22 s on 4 vCPUs (AMD EPYC).", "icet and the learned potential PET-MAD, search for a special quasirandom structure, and its relaxation to start DFT from (60 atoms): 28 s on 4 vCPUs (AMD EPYC).", "Together these used 2.6 vCPU-hours.", "Its runs, timed or not, include those on its pure end members."]}}